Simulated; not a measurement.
{"material": "amorphous SiO₂/largely crystalline HfO₂ with an oxide layer of 75% Sn and 25% Sc", "family": "dipole layers between amorphous silica and largely crystalline hafnia", "design": {"dopant": "Sc", "codopant": "Sn", "share": 75}, "added_cations_1e14_per_cm2": {"Sc": 1.81, "Sn": 5.44}, "method": "Learned potentials made this structure. NEP89 quenched the two films, and PET-MAD relaxed them, and then, with every mass set to 25 u, melted the middle of the stack at 5000 K, held it at 3200 K for 4.5 ps, cooled it to 1400 K in 9 ps and then to 100 K, and relaxed it. r²SCAN at 500 eV (PAW, Γ point, dipole correction) then relaxed it for up to 12 steps, towards 0.12 eV/Å. Atoms tagged 0 stayed where the potentials put them, and those tagged 2 moved as one body. The undoped stacks' and crystalline oxides' values were calculated beforehand in the DFT code, with the same PAW files. A threshold shift is the vacuum step of a blank, which is the same stack with a layer of HfO₂, less this stack's.", "check_against_measurements": "This method missed its check: for six elements, differences between mean shifts were 0.32 V off, where 0.25 was allowed and predicting no change gives 0.44. That supports a large change's direction, and not its size. The other quantities are unchecked. Measured with Sc alone, in other stacks: −0.05 V for a whole film of its oxide, with fixed charge taken out (Adachi et al., ECS Transactions 11(4), 157, 2007). No measured shift was compared for Sn.", "limits": "There is no silicon channel, gate metal or fixed charge, and the layer was put at the interface by hand. The potentials have no explicit long-range electrostatics. PET-MAD's energies favour large dipoles more than r²SCAN's do, so it probably exaggerates differences between layers. The slab's free faces can set its gap. The melt's height is fixed by an assumed volume for each oxide, which the added thickness mostly repeats.", "note": "This is one small glass. Its step scatters from glass to glass by 0.6 to 1.2 V, depending on the layer, so only the mean of many is a prediction. A state's shares are as the DFT code divides it among the atoms, and another division would give other shares.", "zero_of_the_shifts": "The blank only adds HfO₂ to HfO₂, which should shift nothing, yet its vacuum step lies 0.26 ± 0.05 V from that of the stack with no layer, for an unknown cause. So the zero of these shifts is unsure by about that much, and those from the blank were mostly more negative than the measured ones. This layer's mean shift is negative from the blank and positive from the stack with no layer, so the calculation doesn't show which way it moves a threshold.", "threshold_shift_of_all_cells_V": {"mean": -0.063, "standard_error": 0.071, "cells": 120, "mean_from_the_stack_with_no_layer": 0.221}, "r2SCAN": {"vacuum_step_hafnia_less_silica_eV": -1.735, "slab_gap_eV": 3.02, "highest_filled_state_shares": {"O": 0.95, "Si": 0.01, "Hf": 0.04, "Sn": 0.01, "Sc": 0.0}, "lowest_empty_state_shares": {"O": 0.59, "Si": 0.02, "Hf": 0.04, "Sn": 0.33, "Sc": 0.02}, "threshold_shift_V": 0.215, "largest_force_left_eV_per_angstrom": 0.269, "dopants": {"Sc": {"effective_coordination_number": 5.51, "oxygen_bond_angstrom": 2.142, "share_of_its_oxygens_on_Si": 0.38, "share_of_its_oxygens_on_Hf": 0.62}, "Sn": {"effective_coordination_number": 4.91, "oxygen_bond_angstrom": 2.031, "share_of_its_oxygens_on_Si": 0.4, "share_of_its_oxygens_on_Hf": 0.52}}, "Si_O_Si_bridges": 41, "oxygens_on_one_Si": 14, "O_O_bonds": 0}, "structure_from_the_learned_potentials": {"cell_angstrom": [10.5, 10.5, 29.0], "elements": "O Si O Si O O O Si O O Si Si O O Si Si O Si O Si O O O O O O Si O O Si Si O Si O O O O O O O O O Si O Si Si Si Si O O O O O O O O Si Si O O O O Si Si O O Si O O O O Si O O Hf O Hf O O O O O O O Hf Hf O Hf O O O O O O O O O O O Hf O Hf O O O Hf Hf O Hf O Hf O O O O Hf O O O O O Hf Hf Hf O Hf O Hf O O O O O Hf Hf O Hf Hf Hf O Hf O Hf O O O O Sn Sn O O O Sn O Sn O O O Sc O O Sn O Sc O O Sn", "tags": "10011010111001110001011000111001110010000001100101111000100010110011111012112111111111122212211122222221211122212221212122211111222121122221112211111111111111111111111", "positions_angstrom": [[2.942, 1.889, 11.966], [8.084, 5.656, 6.494], [2.458, 1.23, 7.69], [10.484, 9.362, 12.521], [4.184, 6.145, 9.806], [4.621, 7.228, 5.399], [2.283, 3.064, 9.775], [8.967, 0.831, 7.078], [6.203, 5.759, 11.417], [6.287, 8.288, 10.575], [1.697, 2.103, 10.956], [7.81, 8.662, 6.696], [7.625, 8.585, 8.329], [8.432, 6.818, 10.488], [4.626, 5.442, 11.179], [6.765, 9.396, 9.499], [8.011, 5.58, 8.123], [2.859, 3.557, 5.661], [8.404, 7.239, 6.167], [0.122, 4.426, 14.076], [5.014, 1.647, 7.137], [1.536, 4.938, 13.356], [0.339, 2.73, 11.579], [6.356, 9.006, 6.064], [0.539, 3.223, 7.859], [4.599, 8.04, 7.863], [4.391, 2.605, 12.232], [9.337, 4.428, 10.174], [9.974, 2.171, 18.076], [5.016, 5.669, 5.813], [3.93, 6.607, 8.289], [7.405, 0.111, 10.446], [1.246, 7.374, 9.164], [3.804, 6.06, 12.435], [9.648, 1.973, 6.13], [4.716, 5.544, 7.391], [1.289, 0.764, 10.166], [10.43, 6.488, 8.847], [6.643, 5.344, 5.729], [5.637, 10.237, 8.652], [2.336, 6.854, 8.047], [2.965, 3.714, 7.273], [6.07, 1.26, 8.284], [8.166, 2.484, 11.467], [7.098, 7.1, 11.337], [10.417, 3.417, 6.34], [4.815, 8.59, 6.333], [3.915, 7.455, 15.352], [9.85, 0.458, 8.373], [10.006, 9.636, 10.985], [9.413, 9.796, 13.692], [1.359, 10.185, 12.847], [1.716, 7.144, 10.69], [3.967, 4.629, 5.066], [7.546, 1.38, 7.637], [0.984, 8.976, 8.938], [6.898, 1.614, 10.923], [3.644, 0.997, 6.548], [3.87, 9.921, 6.118], [9.304, 4.615, 6.109], [4.504, 3.844, 11.185], [1.226, 3.705, 5.358], [9.051, 5.814, 9.375], [9.422, 3.539, 11.526], [8.76, 9.914, 6.291], [3.258, 1.998, 5.302], [0.21, 10.228, 9.581], [7.447, 7.482, 12.877], [6.168, 2.217, 9.581], [9.467, 4.516, 12.861], [4.514, 8.593, 16.278], [2.073, 2.758, 8.225], [1.419, 7.307, 20.254], [3.193, 9.071, 22.112], [6.851, 3.077, 15.975], [8.369, 7.805, 20.22], [1.44, 7.957, 22.397], [4.986, 7.752, 20.214], [8.531, 0.044, 19.689], [6.653, 7.75, 18.214], [8.648, 3.632, 16.603], [4.95, 5.252, 20.059], [5.018, 2.505, 20.238], [3.007, 5.148, 18.392], [3.044, 1.086, 19.753], [3.317, 6.554, 19.814], [1.23, 10.401, 19.537], [10.191, 0.044, 23.5], [8.44, 4.142, 23.926], [4.939, 4.141, 23.934], [6.87, 4.509, 14.619], [8.442, 1.336, 23.875], [1.443, 9.396, 23.924], [4.806, 10.485, 19.839], [2.259, 3.636, 16.017], [10.474, 2.909, 14.62], [10.19, 9.072, 22.111], [8.44, 9.394, 23.926], [4.94, 6.584, 23.877], [3.192, 5.291, 23.502], [10.188, 1.294, 21.916], [3.193, 0.041, 23.503], [1.438, 6.586, 23.869], [8.449, 2.533, 20.242], [1.437, 1.337, 23.873], [10.236, 1.252, 19.832], [6.681, 6.383, 19.759], [8.25, 7.398, 15.708], [6.691, 0.042, 23.502], [3.193, 3.822, 22.111], [8.439, 2.706, 22.4], [3.126, 0.034, 17.796], [6.687, 3.823, 22.113], [3.192, 1.295, 21.92], [4.941, 9.392, 23.93], [9.658, 1.788, 16.044], [6.685, 6.545, 21.92], [5.113, 6.452, 14.848], [6.688, 9.073, 22.11], [1.421, 2.355, 20.335], [10.19, 6.544, 21.916], [8.439, 7.957, 22.4], [6.689, 5.291, 23.504], [10.059, 6.63, 19.753], [1.082, 8.721, 15.874], [8.531, 3.835, 18.619], [4.395, 3.169, 13.732], [2.92, 1.721, 16.485], [1.444, 4.144, 23.926], [3.192, 6.545, 21.919], [4.944, 1.335, 23.879], [8.478, 5.312, 20.007], [8.442, 6.583, 23.87], [4.876, 3.823, 18.632], [6.622, 1.108, 19.694], [10.192, 3.82, 22.111], [4.941, 7.955, 22.401], [1.442, 2.706, 22.399], [10.192, 5.292, 23.499], [10.084, 8.07, 18.265], [1.444, 5.179, 16.894], [6.549, 10.276, 18.066], [4.94, 2.704, 22.403], [6.689, 1.297, 21.919], [10.482, 5.138, 18.378], [3.083, 8.135, 14.066], [1.14, 0.886, 15.986], [7.096, 6.408, 14.468], [4.894, 9.09, 18.248], [2.888, 6.284, 15.891], [3.313, 2.467, 18.355], [3.668, 0.641, 15.013], [9.629, 8.721, 15.335], [7.809, 1.555, 15.315], [2.178, 9.957, 14.612], [9.165, 10.074, 16.737], [4.831, 3.435, 16.466], [0.298, 7.802, 13.022], [1.502, 9.128, 18.004], [3.125, 8.029, 18.435], [5.685, 1.616, 12.015], [1.962, 6.753, 12.603], [0.084, 5.414, 15.391], [3.952, 4.533, 14.962], [6.713, 2.486, 18.182], [6.702, 4.922, 18.241], [8.239, 9.071, 18.337]]}, "structure_after_r2SCAN": {"cell_angstrom": [10.5, 10.5, 29.0], "elements": "O Si O Si O O O Si O O Si Si O O Si Si O Si O Si O O O O O O Si O O Si Si O Si O O O O O O O O O Si O Si Si Si Si O O O O O O O O Si Si O O O O Si Si O O Si O O O O Si O O Hf O Hf O O O O O O O Hf Hf O Hf O O O O O O O O O O O Hf O Hf O O O Hf Hf O Hf O Hf O O O O Hf O O O O O Hf Hf Hf O Hf O Hf O O O O O Hf Hf O Hf Hf Hf O Hf O Hf O O O O Sn Sn O O O Sn O Sn O O O Sc O O Sn O Sc O O Sn", "tags": "10011010111001110001011000111001110010000001100101111000100010110011111012112111111111122212211122222221211122212221212122211111222121122221112211111111111111111111111", "positions_angstrom": [[2.899, 1.908, 11.983], [8.084, 5.656, 6.494], [2.458, 1.23, 7.69], [10.303, 9.384, 12.414], [4.142, 6.12, 9.812], [4.621, 7.228, 5.399], [2.272, 3.057, 9.777], [8.967, 0.831, 7.078], [6.107, 5.789, 11.457], [6.245, 8.246, 10.505], [1.667, 2.09, 10.943], [7.81, 8.662, 6.696], [7.625, 8.585, 8.329], [8.398, 6.73, 10.498], [4.564, 5.392, 11.18], [6.752, 9.38, 9.483], [8.011, 5.58, 8.123], [2.859, 3.557, 5.661], [8.404, 7.239, 6.167], [-0.155, 4.543, 13.861], [5.014, 1.647, 7.137], [1.367, 4.968, 13.264], [0.294, 2.72, 11.529], [6.356, 9.006, 6.064], [0.539, 3.223, 7.859], [4.599, 8.04, 7.863], [4.391, 2.556, 12.2], [9.336, 4.332, 9.986], [9.483, 2.375, 17.678], [5.016, 5.669, 5.813], [3.93, 6.607, 8.289], [7.381, 0.074, 10.446], [1.238, 7.384, 9.131], [3.631, 5.853, 12.458], [9.648, 1.973, 6.13], [4.716, 5.544, 7.391], [1.292, 0.742, 10.158], [10.43, 6.488, 8.847], [6.643, 5.344, 5.729], [5.637, 10.237, 8.652], [2.336, 6.854, 8.047], [2.965, 3.714, 7.273], [6.07, 1.26, 8.284], [8.137, 2.454, 11.414], [7.053, 7.085, 11.303], [10.417, 3.417, 6.34], [4.815, 8.59, 6.333], [3.613, 7.555, 15.097], [9.85, 0.458, 8.373], [9.889, 9.652, 10.87], [9.189, 9.826, 13.531], [1.152, 10.236, 12.746], [1.748, 7.162, 10.638], [3.967, 4.629, 5.066], [7.546, 1.38, 7.637], [0.984, 8.976, 8.938], [6.876, 1.571, 10.903], [3.644, 0.997, 6.548], [3.87, 9.921, 6.118], [9.304, 4.615, 6.109], [4.517, 3.789, 11.151], [1.226, 3.705, 5.358], [9.053, 5.793, 9.35], [9.376, 3.514, 11.374], [8.76, 9.914, 6.291], [3.258, 1.998, 5.302], [0.202, 10.23, 9.552], [7.378, 7.561, 12.818], [6.159, 2.21, 9.577], [9.341, 4.64, 12.565], [3.983, 8.874, 15.897], [2.073, 2.758, 8.225], [0.923, 7.604, 19.757], [2.687, 9.296, 21.705], [6.278, 3.16, 15.415], [7.872, 8.019, 19.798], [0.934, 8.182, 21.99], [4.487, 7.961, 19.853], [8.038, 0.25, 19.287], [6.103, 7.982, 17.83], [8.061, 3.721, 16.174], [4.482, 5.461, 19.658], [4.536, 2.72, 19.852], [2.501, 5.293, 18.075], [2.557, 1.297, 19.386], [2.854, 6.725, 19.445], [0.738, 10.61, 19.223], [9.685, 0.269, 23.093], [7.934, 4.367, 23.519], [4.433, 4.366, 23.526], [6.641, 4.661, 14.175], [7.936, 1.561, 23.468], [0.937, 9.621, 23.517], [4.336, 10.698, 19.484], [1.811, 3.792, 15.67], [10.094, 3.042, 14.383], [9.684, 9.297, 21.704], [7.933, 9.619, 23.519], [4.434, 6.809, 23.469], [2.686, 5.516, 23.095], [9.682, 1.519, 21.508], [2.687, 0.266, 23.096], [0.932, 6.811, 23.462], [7.938, 2.747, 19.828], [0.931, 1.562, 23.466], [9.739, 1.468, 19.434], [6.189, 6.593, 19.357], [7.903, 7.574, 15.655], [6.185, 0.267, 23.095], [2.687, 4.047, 21.704], [7.933, 2.931, 21.993], [2.633, 0.161, 17.509], [6.181, 4.048, 21.706], [2.686, 1.52, 21.513], [4.435, 9.618, 23.522], [9.136, 1.894, 15.679], [6.179, 6.77, 21.513], [4.874, 6.594, 14.767], [6.182, 9.298, 21.703], [0.92, 2.588, 19.922], [9.684, 6.769, 21.509], [7.933, 8.182, 21.993], [6.183, 5.516, 23.097], [9.548, 6.805, 19.342], [0.793, 8.772, 15.721], [8.0, 4.022, 18.17], [4.488, 3.121, 13.712], [2.391, 1.876, 16.157], [0.937, 4.369, 23.519], [2.686, 6.77, 21.512], [4.438, 1.56, 23.471], [7.981, 5.515, 19.583], [7.936, 6.808, 23.463], [4.422, 4.028, 18.22], [6.133, 1.338, 19.304], [9.686, 4.045, 21.704], [4.435, 8.18, 21.994], [0.936, 2.931, 21.992], [9.686, 5.517, 23.092], [9.575, 8.246, 17.855], [1.051, 5.338, 16.585], [6.053, 10.506, 17.671], [4.434, 2.93, 21.996], [6.183, 1.522, 21.511], [10.015, 5.333, 17.988], [2.835, 8.174, 13.744], [0.698, 0.972, 15.651], [6.843, 6.529, 14.382], [4.395, 9.331, 17.884], [2.545, 6.396, 15.558], [2.859, 2.643, 17.974], [3.329, 0.845, 14.776], [9.356, 8.796, 15.198], [7.335, 1.632, 14.878], [1.955, 9.984, 14.504], [8.734, 10.262, 16.417], [4.376, 3.784, 16.121], [0.104, 7.82, 12.866], [1.03, 9.164, 17.873], [2.734, 8.126, 18.015], [5.648, 1.539, 11.975], [1.802, 6.8, 12.524], [-0.312, 5.621, 15.076], [3.468, 4.681, 14.49], [6.191, 2.686, 17.773], [6.224, 5.159, 17.848], [7.715, 9.275, 17.945]]}, "run_times": ["melt and quench of 2 cells with the learned potential PET-MAD, 64 runs (167 atoms): 2,119 to 5,516 s each on 4 vCPUs (AMD EPYC, Intel Xeon).", "r²SCAN relaxation, 127 runs (167 atoms): 116 to 1,240 s each on 16 vCPUs (AMD EPYC, Intel Xeon).", "HSE06 single point, 4 runs (167 atoms): 439 to 842 s each on 16 vCPUs (AMD EPYC, Intel Xeon)."]}